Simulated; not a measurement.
{"formula": "Sr6Au2P", "space_group": "Pnnm", "property": "orbital make-up of the electronic states", "method": {"name": "r²SCAN, with Löwdin's projections of the states", "program": "our DFT code", "known_error": "In our tests on 61 crystals, our DFT code and VASP agreed within 0.05 eV on a centre and 1 point on a share nine times in ten, but another choice of orbitals often changes a share by 10 to 60% of itself, and typically moves a centre by 0.1 eV, or by 0.3 for an early metal's d and 0.7 for a metal's p."}, "notes": ["Our DFT code projects the states on free atoms' orbitals, made orthogonal by Löwdin's method, and our own script averages over energy, so counts and shares are approximate.", "A shell's centre is the mean energy of the middle 80% of its filled states, over all its element's atoms, and its marks are the means around their 10% and 90% points. Its count includes its share of the bonds, so a formally empty shell has one too.", "Energies are from the Fermi level, and states are counted down to −12 eV, or −17 for P 3p. A shell may have gaps between its marks, so its centre is a mean and needn't be a level. Weight in a distant band can pull a mark far out, and the centre too.", "Densities of states are of both spins, and are converged to about 5%, except beside narrow peaks and in dips. Those at the Fermi level are averaged over about 0.1 eV, so beside a steep edge they take in its tail.", "The rest of the states lies in shells that aren't named, such as most elements' outer s, or in no orbital, as between the atoms. Most metals' empty p shells aren't projected on, so their neighbours' counts and shares take in part of that weight.", "The empty d shell of Sr is projected on for the shares, and not for the counts.", "The d shell of Sr is wide enough to take in part of the neighbours' states, so its weight at the Fermi level can be too high.", "These states are calculated without spin–orbit coupling, which would split Au 5d."], "structure": {"cell": {"a": 7.281, "b": 7.773, "c": 13.169}, "sites": [["Sr", "4g", 0.2289, 0.1735, 0], ["Sr", "8h", 0.233, 0.6633, 0.162], ["Au", "4e", 0, 0, 0.1776], ["P", "2c", 0, 0.5, 0]], "relaxed_in": "r²SCAN", "starting_structure": "a calculated one from the Alexandria database"}, "values": {"filled_shells": {"Au 5d": {"electrons_per_atom": 9.9, "centre_eV": -4.78, "lower_mark_eV": -4.9, "upper_mark_eV": -4.7}, "P 3p": {"electrons_per_atom": 5.0, "centre_eV": -2.18, "lower_mark_eV": -2.5, "upper_mark_eV": -0.9}}, "states_at_the_fermi_level_per_eV_per_atom": 0.6, "mean_states_per_eV_per_atom_in_ranges_from_the_fermi_level": {"−1.5 to 0 eV": 0.52, "−0.3 to 0 eV": 0.64, "0 to 0.3 eV": 0.55, "0 to 1.5 eV": 0.91}, "shares_at_the_fermi_level_percent": {"Sr 4d": 59, "P 3p": 6, "Au 5d": 1, "the rest": 34}, "states_at_the_fermi_level_per_eV_per_atom_of_its_element": {"Sr 4d": 0.54, "Au 5d": 0.018, "P 3p": 0.31}}, "ground_state": {"method": "r²SCAN", "program": "our DFT code", "energy_above_hull_meV_per_atom": 60, "magnetic_order": "none"}, "notes_on_the_results": {"notes": ["Within 1.5 eV of the Fermi level the density of states, per eV and atom and averaged over about 0.1 eV, is highest (1.37) at +0.95 eV. Within 1.5 eV of the Fermi level it is lowest (0.10) at the lower end of that range."]}, "run_times": {"this_property": ["Our DFT code, r²SCAN single point with density of states, 2 runs (18 atoms, 75 k-points, 405-point k-mesh for the density of states): 51 to 65 s each on 16 vCPUs (AMD EPYC).", "Of these, the runs added for the analysis of the shells (methods run: r²SCAN) used 14 vCPU-minutes.", "Of these, the runs added for the analysis of the Fermi level (methods run: r²SCAN) used 17 vCPU-minutes.", "A calculation may also rest on runs that weren't added for it."]}}